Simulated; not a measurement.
{"formula": "CrF4", "space_group": "P2_1/c", "property": "band gap", "method": {"name": "HSE06, without phonons or spin–orbit coupling", "program": "dft", "known_error": "In our tests on 44 magnetic insulators of 3d metals, HSE06 missed the measured gap, mostly an edge of absorption, by 0.7 eV on average, and was usually too wide."}, "notes": ["Excitations within a partly filled d shell can absorb light far below this gap.", "Coordinates of k are in the reciprocal axes of the conventional cell.", "The remaining notes are on the crystal's structure and ground state.", "r²SCAN+U+rVV10 can choose the wrong magnetic order, or give one to a crystal that really has none."], "caution": "The crystal's structure or ground state is in some doubt; see the notes after the results.", "values": {"band_gap_eV": 2.7, "gap_type": "direct", "valence_top_at": "Γ", "conduction_bottom_at": "Γ", "least_direct_gap_eV": 2.7, "sizes_of_the_largest_moments_within_atomic_spheres_μB": {"Cr": 1.61}}, "structure": {"cell": {"a": 5.166, "b": 4.771, "c": 5.232, "beta": 116.81}, "sites": [["Cr", "2a", 0, 0, 0], ["F", "4e", 0.1148, 0.1883, 0.358], ["F", "4e", 0.3451, 0.6396, 0.6249]], "relaxed_in": "r²SCAN+U+rVV10 (U = 1 eV on Cr)", "starting_structure": "a calculated one from the Open Quantum Materials Database"}, "ground_state": {"method": "r²SCAN+U+rVV10", "program": "dft", "energy_above_hull_meV_per_atom": 40, "band_gap_eV": 0.79, "magnetic_order": "ferromagnetic", "kind_of_order_is_decided_in_this_method": false}, "notes_on_the_results": {"notes": ["Both edges belong to the majority spin.", "The valence bands are as high at a point near k = (0.15, 0, 0.08), to within 0.01 eV.", "The remaining notes are on the crystal's structure and ground state.", "The crystal lies 40 meV per atom above another structure of this formula, a measured one (COD 1535142) in space group C2/c.", "The magnetic order is undecided, since the lowest states are too close to rank with confidence.", "The gap depends on the order: in r²SCAN+U+rVV10 and on the same k-points, another state, with opposed spins and no net moment, has a gap that is 0.10 eV wider."]}, "run_times": {"this_property": ["HSE06 single point with band energies (10 atoms, 64 k-points, bands at 1 k-point, spin-polarised): 26 s on 16 vCPUs (AMD EPYC)."]}}